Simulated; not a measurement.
{"formula": "Sr2NiRuZn6", "space_group": "R-3m", "property": "plasma frequency and Fermi velocity", "method": {"name": "r²SCAN", "program": "The DFT code and BoltzTraP2 26.3.1", "known_error": "In our tests on 28 metals, its plasma frequencies missed the measured ones by 13% in the median and were mostly too high, most of all in the magnets Fe and FeSn, at 1.7 and 2.6 times the measured."}, "notes": ["BoltzTraP2 interpolated the bands from 146 irreducible k-points. The sums over the Fermi surface are at 300 K, without spin–orbit coupling. The plasma frequency is Drude's, unscreened. All electrons are taken to have one mean free path λ, which isn't calculated. Correlations that make electrons heavier are left out."], "values": {"plasma_frequency_eV": 3.15, "rms_fermi_velocity_1e5_m_per_s": 4.44, "resistivity_times_mean_free_path_1e-16_ohm_m2": 23.0, "lowest_plasma_frequency_eV": 3.08, "highest_plasma_frequency_eV": 3.19, "resistivity_times_mean_free_path_along_best_axis_1e-16_ohm_m2": 22.2, "resistivity_times_mean_free_path_along_worst_axis_1e-16_ohm_m2": 24.6}, "structure": {"cell": {"a": 6.397, "c": 17.089}, "sites": [["Sr", "6c", 0, 0, 0.2097], ["Ni", "3a", 0, 0, 0], ["Ru", "3b", 0, 0, 0.5], ["Zn", "18h", 0.1442, 0.8558, 0.6088]], "relaxed_in": "r²SCAN", "starting_structure": "a calculated one from the Alexandria database"}, "ground_state": {"method": "r²SCAN", "program": "dft", "energy_above_hull_meV_per_atom": 4, "magnetic_order": "none"}, "notes_on_the_results": {"notes": ["The plasma frequency is 3.19 eV in the ab plane and 3.08 along c, with a root mean square of 3.15. On their own k-mesh, these sums have 0.39 states per eV and atom at the Fermi level.", "The resistivity times λ is 22.2 × 10⁻¹⁶ Ω m² in the ab plane and 24.6 along c, with a harmonic mean of 23.0."]}, "run_times": {"this_property": ["r²SCAN single point with band energies (10 atoms, 6×6×6 k-mesh, bands at 49 k-points): 18 s on 4 vCPUs (AMD EPYC).", "r²SCAN single point with band energies, 2 runs (10 atoms, 6×6×6 k-mesh): 9 s (bands at 146 k-points) and 19 s (bands at 320 k-points) on 16 vCPUs (AMD EPYC).", "BoltzTraP2, band interpolation and Boltzmann transport, 2 runs (10 atoms, 5 bands): 3 s (146 irreducible k-points) and 4 s (49 irreducible k-points) on 4 vCPUs (AMD EPYC).", "Together these used 9.1 vCPU-minutes."]}}